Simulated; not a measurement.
{"formula": "C15H10F6S2", "space_group": "P-1", "property": "orbital make-up of the electronic states", "method": {"name": "r²SCAN+rVV10, with Löwdin's projections of the states", "program": "our DFT code", "known_error": "In our tests on 61 crystals, our DFT code and VASP agreed within 0.05 eV on a centre and 1 point on a share nine times in ten, but another choice of orbitals often changes a share by 10 to 60% of itself, and typically moves a centre by 0.1 eV, or by 0.3 for an early metal's d and 0.7 for a metal's p."}, "notes": ["Our DFT code projects the states on free atoms' orbitals, made orthogonal by Löwdin's method, and our own script averages over energy, so counts and shares are approximate.", "A shell's centre is the mean energy of the middle 80% of its filled states, over all its element's atoms, and its marks are the means around their 10% and 90% points. Its count includes its share of the bonds, so a formally empty shell has one too.", "What a shell has below the lowest energy that is counted, as in the 2s bands of N, O and F, is left out, so its count can be short.", "Energies are from the valence-band top, and states are counted down to −12 eV. A shell may have gaps between its marks, so its centre is a mean and needn't be a level. Weight in a distant band can pull a mark far out, and the centre too.", "The shares of the highest filled and the lowest empty state are means over any states that are degenerate with them. Those within 0.3 eV can differ, since a flatter band nearby can outweigh that state.", "The rest of the states lies in shells that aren't named, such as most elements' outer s, or in no orbital, as between the atoms.", "The remaining notes are on the crystal's structure and ground state.", "In a crystal of molecules, the gap in r²SCAN+rVV10 was typically 35 to 45% narrower than by G₀W₀ in our tests."], "values": {"filled_shells": {"C 2p": {"electrons_per_atom": 2.6, "centre_eV": -5.12, "lower_mark_eV": -9.5, "upper_mark_eV": -1.0}, "H 1s": {"electrons_per_atom": 0.6, "centre_eV": -5.36, "lower_mark_eV": -8.9, "upper_mark_eV": -3.2}, "S 3p": {"electrons_per_atom": 3.7, "centre_eV": -3.27, "lower_mark_eV": -7.4, "upper_mark_eV": -0.8}, "F 2p": {"electrons_per_atom": 5.2, "centre_eV": -6.36, "lower_mark_eV": -9.8, "upper_mark_eV": -4.2}}, "shares_within_0.3_eV_of_the_valence_band_top_percent": {"C 2p": 90, "H 1s": 4, "S 3p": 4, "F 2p": 1, "the rest": 2}, "shares_within_0.3_eV_of_the_conduction_band_bottom_percent": {"C 2p": 80, "S 3p": 7, "F 2p": 5, "H 1s": 2, "the rest": 6}, "shares_of_the_highest_filled_state_percent": {"C 2p": 93, "H 1s": 4, "F 2p": 1, "S 3p": 1, "the rest": 2}, "shares_of_the_lowest_empty_state_percent": {"C 2p": 79, "S 3p": 9, "F 2p": 4, "H 1s": 2, "the rest": 6}}, "structure": {"cell": {"a": 8.511, "b": 9.53, "c": 10.506, "alpha": 77.53, "beta": 66.24, "gamma": 66.58}, "sites": [["C", "2i", 0.0214, 0.125, 0.1985], ["C", "2i", 0.0594, 0.76, 0.4619], ["C", "2i", 0.0796, 0.886, 0.3521], ["C", "2i", 0.2032, 0.0502, 0.1749], ["C", "2i", 0.2383, 0.9117, 0.2612], ["C", "2i", 0.2674, 0.7102, 0.0502], ["C", "2i", 0.2628, 0.2747, 0.7647], ["C", "2i", 0.3103, 0.5763, 0.1495], ["C", "2i", 0.3231, 0.4138, 0.7442], ["C", "2i", 0.3477, 0.3215, 0.2818], ["C", "2i", 0.4097, 0.5478, 0.2351], ["C", "2i", 0.4211, 0.8064, 0.2521], ["C", "2i", 0.4323, 0.4002, 0.3089], ["C", "2i", 0.443, 0.135, 0.741], ["C", "2i", 0.4895, 0.6515, 0.2469], ["H", "2i", -0.0577, 0.8027, 0.5556], ["H", "2i", -0.0416, 0.3312, 0.5727], ["H", "2i", 0.0426, 0.7701, 0.8528], ["H", "2i", 0.1339, 0.7967, 0.0976], ["H", "2i", 0.181, 0.7089, 0.4905], ["H", "2i", 0.3091, 0.0889, 0.0956], ["H", "2i", 0.3699, 0.7648, 0.0155], ["H", "2i", 0.2673, 0.6745, 0.9584], ["H", "2i", 0.3427, 0.209, 0.3237], ["H", "2i", 0.5049, 0.3567, 0.3811], ["S", "2i", 0.1085, 0.9695, 0.6725], ["S", "2i", 0.2437, 0.4235, 0.164], ["F", "2i", 0.1463, 0.265, 0.8966], ["F", "2i", 0.1787, 0.285, 0.6771], ["F", "2i", 0.2013, 0.5159, 0.8417], ["F", "2i", 0.3231, 0.4897, 0.6179], ["F", "2i", 0.4161, 0.0175, 0.837], ["F", "2i", 0.5012, 0.9194, 0.3858]], "relaxed_in": "r²SCAN+rVV10", "starting_structure": "a measured one from the Crystallography Open Database"}, "ground_state": {"method": "r²SCAN+rVV10", "program": "our DFT code", "energy_above_hull_meV_per_atom": 256, "magnetic_order": "none"}, "notes_on_the_results": {"notes": ["The remaining notes are on the crystal's structure and ground state.", "Its volume ends 10% smaller and its cell's c ends 6% shorter than in the measured structure from which it began. The calculation leaves out thermal and zero-point expansion."]}, "run_times": {"this_property": ["Our DFT code, r²SCAN+rVV10 single point with density of states (66 atoms, 36 k-points, 336-point k-mesh for the density of states): 2.2 min on 16 vCPUs (AMD EPYC)."]}}